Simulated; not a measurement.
{"formula": "Rb2HgZnF6", "space_group": "Fm-3m", "property": "band gap", "method": {"name": "HSE06, without phonons or spin–orbit coupling, but for the values that name the coupling", "program": "dft", "known_error": "In our tests on 31 oxides and halides of Zn, Cd, Ga, In, Ge, Sn or Sb, HSE06's gap was nearly always narrower than the measured one, by 0.55 eV on average."}, "notes": ["The change that spin–orbit coupling makes to the gap is from HSE06 made self-consistent with it."], "values": {"band_gap_eV": 3.75, "gap_type": "direct", "valence_top_at": "Γ", "conduction_bottom_at": "Γ", "least_direct_gap_eV": 3.75, "band_gap_with_spin_orbit_eV": 3.69, "least_direct_gap_with_spin_orbit_eV": 3.69}, "structure": {"cell": {"a": 8.624}, "sites": [["Rb", "8c", 0.25, 0.25, 0.25], ["Hg", "4a", 0, 0, 0], ["Zn", "4b", 0.5, 0.5, 0.5], ["F", "24e", 0.2655, 0, 0]], "relaxed_in": "r²SCAN", "starting_structure": "a calculated one from the Alexandria database"}, "ground_state": {"method": "r²SCAN", "program": "dft", "energy_above_hull_meV_per_atom": 0, "band_gap_eV": 2.3, "band_gap_with_spin_orbit_eV": 2.24, "magnetic_order": "none"}, "notes_on_the_results": {"notes": ["The valence bands are as high at X, to within 0.01 eV."]}, "run_times": {"this_property": ["HSE06 single point (10 atoms, 4×4×4 k-mesh): 8 s on 16 vCPUs (AMD EPYC).", "HSE06 single point with band energies (10 atoms, 3×3×3 k-mesh, bands at 1 k-point): 8 s on 16 vCPUs (AMD EPYC).", "HSE06+SOC single point with band energies (10 atoms, 3×3×3 k-mesh, bands at 1 k-point): 31 s on 16 vCPUs (AMD EPYC).", "Together these used 13 vCPU-minutes."]}}